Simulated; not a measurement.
{"formula": "Hf3TiAs2P2", "space_group": "P3m1", "property": "orbital make-up of the electronic states", "method": {"name": "r²SCAN, with Löwdin's projections of the states", "program": "our DFT code", "known_error": "In our tests on 61 crystals, our DFT code and VASP agreed within 0.05 eV on a centre and 1 point on a share nine times in ten, but another choice of orbitals often changes a share by 10 to 60% of itself, and typically moves a centre by 0.1 eV, or by 0.3 for an early metal's d and 0.7 for a metal's p."}, "notes": ["Our DFT code projects the states on free atoms' orbitals, made orthogonal by Löwdin's method, and our own script averages over energy, so counts and shares are approximate.", "A shell's centre is the mean energy of the middle 80% of its filled states, over all its element's atoms, and its marks are the means around their 10% and 90% points. Its count includes its share of the bonds, so a formally empty shell has one too.", "Energies are from the Fermi level, and states are counted down to −17 eV. A shell may have gaps between its marks, so its centre is a mean and needn't be a level. Weight in a distant band can pull a mark far out, and the centre too.", "Densities of states are of both spins, and are converged to about 5%, except beside narrow peaks and in dips. Those at the Fermi level are averaged over about 0.1 eV, so beside a steep edge they take in its tail.", "The rest of the states lies in shells that aren't named, such as most elements' outer s, or in no orbital, as between the atoms. Most metals' empty p shells aren't projected on, so their neighbours' counts and shares take in part of that weight.", "These states are calculated without spin–orbit coupling, which would split Hf 5d."], "values": {"filled_shells": {"Hf 5d": {"electrons_per_atom": 3.1, "centre_eV": null, "lower_mark_eV": null, "upper_mark_eV": -0.7}, "Ti 3d": {"electrons_per_atom": 3.0, "centre_eV": -2.53, "lower_mark_eV": -6.5, "upper_mark_eV": -0.4}, "As 4s": {"electrons_per_atom": 1.5, "centre_eV": -11.55, "lower_mark_eV": -12.6, "upper_mark_eV": -9.6}, "As 4p": {"electrons_per_atom": 3.8, "centre_eV": -3.55, "lower_mark_eV": -5.7, "upper_mark_eV": -1.9}, "P 3p": {"electrons_per_atom": 3.8, "centre_eV": -4.49, "lower_mark_eV": -6.2, "upper_mark_eV": -2.9}}, "states_at_the_fermi_level_per_eV_per_atom": 0.28, "mean_states_per_eV_per_atom_in_ranges_from_the_fermi_level": {"−1.5 to 0 eV": 0.34, "−0.3 to 0 eV": 0.24, "0 to 0.3 eV": 0.28, "0 to 1.5 eV": 0.58}, "shares_at_the_fermi_level_percent": {"Hf 5d": 56, "Ti 3d": 32, "As 4p": 4, "P 3p": 3, "the rest": 5}, "states_at_the_fermi_level_per_eV_per_atom_of_its_element": {"Hf 5d": 0.41, "Ti 3d": 0.71, "As 4s": 0.005, "As 4p": 0.042, "P 3p": 0.029}}, "structure": {"cell": {"a": 3.68, "c": 12.356}, "sites": [["Hf", "1a", 0, 0, 0], ["Hf", "1a", 0, 0, 0.2815], ["Hf", "1b", "1/3", "2/3", 0.512], ["Ti", "1b", "1/3", "2/3", 0.7834], ["As", "1a", 0, 0, 0.6523], ["As", "1b", "1/3", "2/3", 0.1409], ["P", "1c", "2/3", "1/3", 0.3966], ["P", "1c", "2/3", "1/3", 0.8846]], "relaxed_in": "r²SCAN", "starting_structure": "a calculated one from the Open Quantum Materials Database"}, "ground_state": {"method": "r²SCAN", "program": "our DFT code", "energy_above_hull_meV_per_atom": 4, "magnetic_order": "none"}, "notes_on_the_results": {"notes": ["Part of Hf 5d lies far down, among the s bands, which pull its lower mark down to −9.4 eV, and can pull its centre too, which comes out at −3.57 eV, so neither is given as a value.", "Within 1.5 eV of the Fermi level the density of states, per eV and atom and averaged over about 0.1 eV, is highest (1.01) at the upper end of that range. Within 1.5 eV of the Fermi level it is lowest (0.23) at −0.15 eV."]}, "run_times": {"this_property": ["Our DFT code, r²SCAN single point with density of states (8 atoms, 363 k-points, 2,646-point k-mesh for the density of states): 34 s on 16 vCPUs (AMD EPYC)."]}}